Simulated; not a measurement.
{"material": "amorphous SiO₂/largely crystalline HfO₂ with an oxide layer of 50% Dy and 50% Sr", "family": "dipole layers between amorphous silica and largely crystalline hafnia", "design": {"dopant": "Dy", "codopant": "Sr", "share": 50}, "added_cations_1e14_per_cm2": {"Dy": 3.63, "Sr": 3.63}, "method": "Learned potentials made this structure. NEP89 quenched the two films, and PET-MAD relaxed them, and then, with every mass set to 25 u, melted the middle of the stack at 5000 K, held it at 3200 K for 4.5 ps, cooled it to 1400 K in 9 ps and then to 100 K, and relaxed it. r²SCAN in our DFT code at 500 eV (PAW, Γ point, dipole correction) then relaxed it for up to 12 steps, towards 0.12 eV/Å. Atoms tagged 0 stayed where the potentials put them, and those tagged 2 moved as one body. The undoped stacks' and crystalline oxides' values were calculated beforehand in our DFT code, with the same PAW files. A threshold shift is the vacuum step of a blank, which is the same stack with a layer of HfO₂, less this stack's. The learned potential is poor for open 4f shells, so it melted Y in place of Dy, and only the DFT relaxation tells the two apart. There Dy is trivalent, with its 4f electrons held in the core, so their levels are left out of the gap.", "check_against_measurements": "This method missed its check: for six elements, differences between mean shifts were 0.32 V off, where 0.25 was allowed and predicting no change gives 0.44. That supports a large change's direction, and not its size. The other quantities are unchecked. Measured with Dy alone, in other stacks: about −0.25 V from a 1 nm cap, of which an unknown share reached the interface (Van Elshocht et al., Journal of Vacuum Science and Technology B 27, 209, 2009). Measured with Sr alone, in other stacks: the most negative of five caps of unknown dose (Kirsch et al., Applied Physics Letters, 2008), whose shifts were 0.25 to 0.6 V in size (Sivasubramani et al., VLSI Symposium 2007).", "limits": "There is no silicon channel, gate metal or fixed charge, and the layer was put at the interface by hand. The potentials have no explicit long-range electrostatics. PET-MAD's energies favour large dipoles more than r²SCAN's do, so it probably exaggerates differences between layers. The slab's free faces can set its gap. The melt's height is fixed by an assumed volume for each oxide, which the added thickness mostly repeats.", "note": "This is one small glass. Its step scatters from glass to glass by 0.6 to 1.2 V, depending on the layer, so only the mean of many is a prediction. A state's shares are as our DFT code divides it among the atoms, and another division would give other shares.", "caution": "Some of these results are doubtful; see the notes after them.", "zero_of_the_shifts": "The blank only adds HfO₂ to HfO₂, which should shift nothing, yet its vacuum step lies 0.26 ± 0.05 V from that of the stack with no layer, for an unknown cause. So the zero of these shifts is unsure by about that much, and those from the blank were mostly more negative than the measured ones.", "threshold_shift_of_all_cells_V": {"mean": -0.905, "standard_error": 0.085, "cells": 127, "mean_from_the_stack_with_no_layer": -0.65}, "r2SCAN": {"vacuum_step_hafnia_less_silica_eV": -0.323, "slab_gap_eV": 3.98, "highest_filled_state_shares": {"O": 0.96, "Si": 0.01, "Hf": 0.01, "Dy": 0.01, "Sr": 0.01}, "lowest_empty_state_shares": {"O": 0.53, "Si": 0.02, "Hf": 0.4, "Dy": 0.01, "Sr": 0.04}, "threshold_shift_V": -0.562, "largest_force_left_eV_per_angstrom": 0.108, "dopants": {"Dy": {"effective_coordination_number": 4.88, "oxygen_bond_angstrom": 2.247, "share_of_its_oxygens_on_Si": 0.53, "share_of_its_oxygens_on_Hf": 0.53}, "Sr": {"effective_coordination_number": 4.78, "oxygen_bond_angstrom": 2.481, "share_of_its_oxygens_on_Si": 0.39, "share_of_its_oxygens_on_Hf": 0.67}}, "Si_O_Si_bridges": 42, "oxygens_on_one_Si": 12, "O_O_bonds": 0}, "structure_from_the_learned_potentials": {"cell_angstrom": [10.5, 10.5, 29.0], "elements": "O Si O O O O Si O O O Si O O Si O O Si Si Si O O Si O O O Si Si O Si O O O Si O O Si Si O O Si O Si O Si O O O O Si Si O O Si O O Si O O Si O O O O O O O Si O O O Si O O O Hf O O O O O Hf O O Hf O O Hf O O O Hf O O O Hf O O O Hf O Hf O O O O O O O O O O O Hf O O Hf Hf Hf O O Hf O O Hf Hf Hf Hf Hf Hf Hf O O O Hf Hf Hf O O O O O O Hf O O Dy Sr Dy O O Sr O O Sr Dy O O Dy O O O Sr", "tags": "010010001011001101110100101100110100100110001000000100100001011101101111112212221112112212212112212111222112122222112122222121222111111121111212111111111111111111", "positions_angstrom": [[7.891, 5.193, 6.419], [8.873, 1.978, 11.222], [6.822, 0.282, 8.149], [1.609, 0.13, 8.099], [1.805, 2.13, 10.251], [0.536, 1.276, 5.978], [8.693, 3.921, 7.083], [8.406, 7.182, 8.12], [3.452, 6.699, 12.587], [0.491, 7.145, 8.012], [8.904, 4.659, 10.204], [7.798, 1.867, 9.964], [2.058, 3.404, 5.469], [9.74, 7.282, 9.059], [9.774, 6.092, 10.21], [6.894, 8.838, 10.128], [4.563, 2.6, 8.357], [2.122, 8.732, 11.131], [4.219, 6.356, 16.107], [7.464, 4.73, 10.82], [5.439, 8.671, 7.852], [10.237, 10.206, 10.212], [3.94, 5.146, 5.33], [1.858, 6.798, 5.739], [2.573, 3.759, 12.119], [4.308, 0.776, 6.029], [4.788, 6.162, 11.888], [3.394, 9.545, 11.788], [6.03, 9.64, 9.002], [7.02, 7.79, 5.946], [5.872, 9.75, 12.362], [4.613, 1.535, 12.111], [7.302, 1.797, 8.415], [9.682, 8.776, 9.719], [4.41, 7.724, 5.584], [0.564, 7.515, 6.416], [6.857, 8.539, 11.784], [9.622, 7.086, 5.788], [4.414, 2.258, 5.28], [2.642, 3.505, 10.554], [9.553, 0.501, 11.484], [1.221, 1.483, 8.901], [6.127, 2.892, 8.455], [3.434, 6.524, 6.066], [1.113, 8.172, 12.244], [3.928, 3.719, 7.403], [5.436, 10.142, 5.671], [4.317, 1.161, 7.62], [8.194, 6.815, 6.54], [3.628, 3.622, 5.814], [8.135, 2.38, 7.131], [2.309, 4.929, 9.733], [0.884, 2.815, 6.398], [3.536, 6.479, 7.676], [10.162, 1.005, 9.18], [1.424, 10.497, 6.477], [8.848, 4.271, 8.644], [2.868, 0.084, 5.741], [5.616, 8.594, 6.235], [9.716, 3.385, 10.968], [0.703, 9.109, 6.159], [6.049, 7.163, 12.054], [5.278, 7.227, 15.254], [4.968, 10.491, 9.929], [10.112, 3.799, 6.31], [4.108, 3.0, 9.875], [3.228, 6.282, 9.323], [1.507, 2.741, 7.914], [4.574, 6.047, 10.212], [8.249, 8.563, 12.543], [4.69, 0.044, 11.555], [2.505, 7.633, 9.957], [3.996, 4.866, 15.549], [10.049, 8.679, 19.965], [10.123, 0.644, 22.19], [8.375, 10.028, 21.904], [7.917, 3.485, 19.21], [6.623, 9.706, 23.715], [8.374, 7.305, 21.711], [8.371, 2.055, 21.704], [8.317, 5.406, 19.042], [0.791, 10.156, 17.583], [6.403, 5.673, 20.055], [4.872, 8.559, 23.292], [10.127, 5.66, 19.957], [6.828, 0.623, 20.093], [1.372, 8.561, 23.296], [1.372, 4.782, 21.906], [3.086, 0.215, 19.921], [4.872, 10.029, 21.901], [8.372, 3.306, 23.29], [2.827, 7.23, 16.112], [8.373, 4.78, 21.904], [7.409, 1.179, 16.284], [8.132, 8.956, 19.819], [3.124, 2.014, 23.66], [3.127, 7.265, 23.668], [8.332, 10.26, 18.323], [6.622, 5.894, 22.195], [8.699, 3.862, 14.778], [5.295, 1.48, 16.434], [9.499, 8.752, 16.096], [4.87, 4.781, 21.905], [6.619, 7.266, 23.663], [6.622, 2.014, 23.658], [3.284, 6.018, 20.054], [7.78, 7.392, 18.742], [4.869, 7.306, 21.708], [4.944, 10.19, 17.222], [4.87, 2.055, 21.704], [10.119, 2.012, 23.663], [1.372, 10.03, 21.903], [3.122, 0.644, 22.189], [1.369, 7.308, 21.714], [2.046, 4.136, 18.5], [8.593, 1.678, 19.326], [8.374, 8.558, 23.294], [5.024, 6.989, 19.51], [3.121, 9.707, 23.716], [1.369, 2.057, 21.706], [4.871, 3.306, 23.29], [10.124, 9.705, 23.719], [10.12, 7.263, 23.672], [1.397, 5.959, 19.02], [10.122, 5.896, 22.198], [9.946, 5.152, 15.709], [1.371, 3.308, 23.292], [6.624, 0.643, 22.188], [3.121, 5.896, 22.197], [9.357, 0.243, 16.612], [1.908, 8.028, 18.674], [5.855, 2.438, 14.621], [8.427, 5.414, 17.088], [1.098, 8.223, 16.633], [4.98, 0.133, 19.167], [1.155, 9.735, 19.525], [6.622, 4.454, 23.718], [9.374, 0.696, 14.638], [7.814, 2.195, 12.426], [3.42, 1.985, 15.846], [1.401, 9.19, 14.949], [10.122, 4.453, 23.72], [7.892, 2.168, 14.513], [3.12, 4.454, 23.72], [0.966, 3.921, 15.499], [6.049, 3.177, 11.281], [4.306, 3.725, 19.663], [10.046, 8.874, 13.798], [5.141, 4.668, 12.476], [5.159, 2.031, 18.317], [3.621, 8.605, 14.154], [10.208, 6.604, 14.417], [1.302, 9.996, 10.492], [1.167, 5.782, 12.559], [3.9, 3.387, 14.055], [4.836, 6.333, 17.667], [0.476, 6.302, 17.261], [1.566, 2.646, 17.005], [9.877, 1.957, 17.628], [5.769, 8.809, 19.565], [10.225, 0.797, 20.113], [7.308, 7.531, 16.376]]}, "structure_after_r2SCAN": {"cell_angstrom": [10.5, 10.5, 29.0], "elements": "O Si O O O O Si O O O Si O O Si O O Si Si Si O O Si O O O Si Si O Si O O O Si O O Si Si O O Si O Si O Si O O O O Si Si O O Si O O Si O O Si O O O O O O O Si O O O Si O O O Hf O O O O O Hf O O Hf O O Hf O O O Hf O O O Hf O O O Hf O Hf O O O O O O O O O O O Hf O O Hf Hf Hf O O Hf O O Hf Hf Hf Hf Hf Hf Hf O O O Hf Hf Hf O O O O O O Hf O O Dy Sr Dy O O Sr O O Sr Dy O O Dy O O O Sr", "tags": "010010001011001101110100101100110100100110001000000100100001011101101111112212221112112212212112212111222112122222112122222121222111111121111212111111111111111111", "positions_angstrom": [[7.891, 5.193, 6.419], [8.896, 1.97, 11.186], [6.822, 0.282, 8.149], [1.609, 0.13, 8.099], [1.796, 2.139, 10.244], [0.536, 1.276, 5.978], [8.693, 3.921, 7.083], [8.406, 7.182, 8.12], [3.445, 6.739, 12.508], [0.491, 7.145, 8.012], [8.905, 4.656, 10.202], [7.811, 1.865, 9.945], [2.058, 3.404, 5.469], [9.74, 7.282, 9.059], [9.775, 6.089, 10.202], [6.9, 8.845, 10.116], [4.563, 2.6, 8.357], [2.121, 8.724, 11.076], [4.334, 6.306, 15.962], [7.471, 4.714, 10.825], [5.439, 8.671, 7.852], [10.248, 10.203, 10.187], [3.94, 5.146, 5.33], [1.858, 6.798, 5.739], [2.573, 3.763, 12.087], [4.308, 0.776, 6.029], [4.782, 6.162, 11.848], [3.373, 9.539, 11.76], [6.03, 9.64, 9.002], [7.02, 7.79, 5.946], [5.846, 9.742, 12.341], [4.574, 1.522, 12.087], [7.302, 1.797, 8.415], [9.678, 8.78, 9.7], [4.41, 7.724, 5.584], [0.564, 7.515, 6.416], [6.845, 8.538, 11.762], [9.622, 7.086, 5.788], [4.414, 2.258, 5.28], [2.645, 3.508, 10.529], [9.567, 0.491, 11.456], [1.221, 1.483, 8.901], [6.127, 2.892, 8.455], [3.434, 6.524, 6.066], [1.043, 8.138, 12.094], [3.928, 3.719, 7.403], [5.436, 10.142, 5.671], [4.317, 1.161, 7.62], [8.194, 6.815, 6.54], [3.628, 3.622, 5.814], [8.135, 2.38, 7.131], [2.308, 4.936, 9.715], [0.884, 2.815, 6.398], [3.536, 6.479, 7.676], [10.159, 1.008, 9.158], [1.424, 10.497, 6.477], [8.848, 4.271, 8.644], [2.868, 0.084, 5.741], [5.616, 8.594, 6.235], [9.734, 3.38, 10.94], [0.703, 9.109, 6.159], [6.042, 7.163, 12.004], [5.397, 7.144, 15.083], [4.956, 10.484, 9.912], [10.112, 3.799, 6.31], [4.107, 2.994, 9.87], [3.242, 6.281, 9.306], [1.507, 2.741, 7.914], [4.588, 6.025, 10.175], [8.228, 8.568, 12.522], [4.662, 0.038, 11.531], [2.543, 7.655, 9.896], [4.036, 4.828, 15.429], [10.126, 8.602, 19.761], [10.183, 0.595, 21.974], [8.435, 9.978, 21.687], [7.916, 3.424, 18.998], [6.683, 9.656, 23.499], [8.434, 7.255, 21.495], [8.431, 2.005, 21.488], [8.381, 5.338, 18.884], [0.888, 10.136, 17.402], [6.465, 5.625, 19.859], [4.932, 8.509, 23.076], [10.199, 5.588, 19.752], [6.872, 0.586, 19.883], [1.432, 8.511, 23.08], [1.431, 4.732, 21.69], [3.145, 0.164, 19.722], [4.932, 9.98, 21.684], [8.432, 3.256, 23.074], [2.983, 7.232, 16.005], [8.433, 4.73, 21.688], [7.445, 1.108, 16.162], [8.22, 8.877, 19.629], [3.184, 1.964, 23.443], [3.187, 7.215, 23.452], [8.398, 10.196, 18.143], [6.682, 5.844, 21.978], [8.809, 3.77, 14.682], [5.335, 1.391, 16.256], [9.625, 8.692, 15.951], [4.93, 4.731, 21.688], [6.679, 7.216, 23.447], [6.681, 1.964, 23.441], [3.357, 5.974, 19.841], [7.86, 7.32, 18.543], [4.928, 7.256, 21.492], [4.964, 10.106, 17.026], [4.93, 2.005, 21.488], [10.179, 1.963, 23.446], [1.432, 9.98, 21.687], [3.182, 0.595, 21.972], [1.429, 7.258, 21.497], [2.113, 4.079, 18.322], [8.623, 1.63, 19.146], [8.434, 8.508, 23.078], [5.103, 6.952, 19.316], [3.181, 9.657, 23.5], [1.429, 2.007, 21.49], [4.931, 3.256, 23.073], [10.184, 9.655, 23.503], [10.18, 7.213, 23.456], [1.477, 5.907, 18.845], [10.182, 5.846, 21.981], [10.07, 5.086, 15.562], [1.43, 3.258, 23.076], [6.684, 0.593, 21.972], [3.181, 5.846, 21.98], [9.433, 0.18, 16.476], [1.99, 7.987, 18.517], [5.892, 2.419, 14.483], [8.574, 5.332, 16.946], [1.214, 8.191, 16.483], [5.034, 0.06, 18.977], [1.22, 9.691, 19.357], [6.681, 4.404, 23.501], [9.393, 0.608, 14.49], [7.823, 2.176, 12.37], [3.444, 1.9, 15.706], [1.508, 9.116, 14.775], [10.182, 4.403, 23.504], [7.935, 2.113, 14.433], [3.18, 4.404, 23.503], [1.096, 3.852, 15.33], [6.054, 3.169, 11.314], [4.445, 3.71, 19.418], [10.083, 8.86, 13.7], [5.118, 4.674, 12.443], [5.203, 1.943, 18.123], [3.777, 8.635, 14.113], [10.215, 6.543, 14.265], [1.315, 10.009, 10.449], [1.181, 5.77, 12.462], [3.857, 3.323, 13.989], [4.982, 6.238, 17.494], [0.616, 6.255, 17.062], [1.616, 2.557, 16.874], [9.928, 1.918, 17.445], [5.849, 8.759, 19.35], [10.269, 0.722, 19.906], [7.462, 7.406, 16.159]]}, "notes_on_the_results": {"known_limit": "Where our DFT code holds a lanthanide's 4f shell in the core, it uses pslibrary's PAW files with an added f projector. That projector was set by agreement with VASP, so a repeat in VASP isn't wholly independent. "}, "run_times": ["melt and quench of 2 cells with the learned potential PET-MAD, 64 runs (162 atoms): 2,756 to 5,917 s each on 4 vCPUs (AMD EPYC, Intel Xeon).", "r²SCAN relaxation in our DFT code, 128 runs (162 atoms): 117 to 657 s each on 16 vCPUs (AMD EPYC, Intel Xeon).", "HSE06 single point in our DFT code, 3 runs (162 atoms): 577 to 1,061 s each on 16 vCPUs (AMD EPYC, Intel Xeon)."]}